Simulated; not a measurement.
{"formula": "RbLuZnO3", "space_group": "Cmcm", "property": "spin–orbit splittings at the band edges", "method": {"name": "r²SCAN with spin–orbit coupling", "program": "dft", "known_error": "In our tests on 11 semiconductors with no atom heavier than tellurium, r²SCAN's split-off energies were typically 5% under the measured ones (in Carrier and Wei, arXiv:cond-mat/0403409), while its gaps are usually too narrow, and its spin splittings have had only one test against measurement (Sakano et al., arXiv:1205.3005)."}, "notes": ["The bands, and so the gap, were made self-consistent with spin–orbit coupling, with no atom moved.", "The crystal has an inversion, which with time reversal keeps every level twofold, so no band's spins are split.", "r²SCAN puts lutetium's filled 4f level too high, so it may form the valence top here or mix into it, where a real crystal's doesn't.", "The remaining notes are on the crystal's structure and ground state.", "The gap in r²SCAN is typically 20 to 30% too narrow, by our tests."], "structure": {"cell": {"a": 3.461, "b": 12.807, "c": 8.915}, "sites": [["Rb", "4c", 0, 0.2804, 0.25], ["Lu", "4a", 0, 0, 0], ["Zn", "4c", 0, 0.5573, 0.25], ["O", "4c", 0, 0.9681, 0.25], ["O", "8f", 0, 0.3929, 0.5502]], "relaxed_in": "r²SCAN", "starting_structure": "a calculated one from the Open Quantum Materials Database"}, "values": {"r²SCAN_gap_without_the_coupling_eV": 3.2, "r²SCAN_gap_with_the_coupling_eV": 3.13, "valence_top_at": "Γ", "conduction_bottom_at": "Γ", "valence_spin_splitting_meV": 0, "valence_spin_splitting_coefficient_α_eV_Å": 0, "conduction_spin_splitting_meV": 0, "conduction_spin_splitting_coefficient_α_eV_Å": 0}, "ground_state": {"method": "r²SCAN", "program": "dft", "energy_above_hull_meV_per_atom": 63, "magnetic_order": "none"}, "notes_on_the_results": {"notes": ["Without the coupling, neither edge is a threefold level that lies clear of the other bands, so no split-off energy is given."]}, "run_times": {"this_property": ["r²SCAN+SOC single point with band energies (12 atoms, 81 k-points, with a search for the band edges over many further k-points): 18 s on 16 vCPUs (AMD EPYC)."]}}